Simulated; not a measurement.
{"formula": "Pd(IO3)2", "space_group": "Pbca", "property": "relaxed structure and ground state", "method": {"name": "r²SCAN0", "program": "dft", "in_general": "The crystal is relaxed with density functional theory in a plane-wave PAW code, using r²SCAN0, a hybrid of r²SCAN with a quarter of exact exchange, with spin. DFT starts from a learned potential's guess (PET-MAD or PET-OMat) where that lies near the starting structure, and from the starting structure too where the guess goes far. A few collinear magnetic orders are tried wherever a moment survives, and the relaxation keeps the starting symmetry unless such an order lowers it. All this is at 0 K, for perfectly ordered crystals, without zero-point energy, spin–orbit coupling, a Hubbard U or long-range dispersion forces. Here r²SCAN relaxes each crystal first and searches its magnetic orders. r²SCAN0 then relaxes it again on a coarser k-mesh, and its energy is corrected to the usual mesh by the change that r²SCAN shows between the two. In HSE06, where we tested it, that leaves an error of about 2 meV per atom in an insulator, and up to 20 in a metal. Where both functionals give a crystal no moments and a gap of over 0.15 eV, and r²SCAN shows that the coarser mesh displaces its structure, that is corrected in the same way.", "caveats": ["Here k is in the reciprocal axes of the conventional cell. r²SCAN0 is meant for wide gaps. In our tests, those that it put under 5 eV were 0.8 eV too wide on average."]}, "structure": {"cell": {"a": 5.964, "b": 6.095, "c": 14.834}, "sites": [["Pd", "4a", 0, 0, 0], ["I", "8c", 0.0446, 0.0883, 0.3502], ["O", "8c", 0.1071, 0.6773, 0.6049], ["O", "8c", 0.1896, 0.0078, 0.4507], ["O", "8c", 0.241, 0.7278, 0.2888]], "relaxed_in": "r²SCAN0", "starting_structure": "a measured one from the Crystallography Open Database", "before_relaxation": {"space_group": "Pbca", "cell": {"a": 5.839, "b": 6.037, "c": 15.071}, "sites": [["Pd", "4a", 0, 0, 0], ["I", "8c", 0.0369, 0.0905, 0.3486], ["O", "8c", 0.1213, 0.6716, 0.6045], ["O", "8c", 0.1838, 0.0044, 0.448], ["O", "8c", 0.2449, 0.7341, 0.2859]]}}, "values": {"volume_Å3_per_atom": 14.98, "density_g_per_cm3": 5.62, "formation_energy_eV_per_atom": -0.248, "band_gap_eV": 4.09, "least_direct_gap_eV": 4.21, "magnetic_order": "none"}, "measured": ["Measured at an unlisted temperature: a = 5.839 Å, b = 6.037 Å and c = 15.071 Å (Sun et al., Inorganic Chemistry, 2010; COD 4316838). The relaxed volume is 1.5% larger. In the measured cell, the relaxed fractional coordinates put every atom within 0.09 Å of its measured place."], "notes_on_the_results": {"notes": ["Relaxed Pd(IO₃)₂: space group Pbca, 36 atoms in the primitive cell, 14.98 Å³ per atom, 5.62 g/cm³", "Neighbours: Pd has 4 O (2 at 1.99 and 2 at 2.00 Å) [PdO₄ square]. I has 3 O (2 at 1.79 and 1 at 1.82 Å) [IO₃ trigonal pyramid]. O1 has 1 I at 1.82 Å and 1 Pd at 2.00 Å (I–O–Pd 123°). O2 has 1 I at 1.79 Å and 1 Pd at 1.99 Å (I–O–Pd 139°). O3 has 1 I at 1.79 Å.", "The strongest bonds, judged by their lengths, form layers, and the shortest contact between those is I–O at 2.81 Å.", "Formation energy: −0.248 eV per atom, from fcc Pd (space group Fm-3m, ferromagnetic in the lowest state that our search found in r²SCAN0, unlike the real metal), solid I₂ (space group Cmce) and O₂ molecules.", "Magnetism: no moments.", "r²SCAN had relaxed the crystal to 15.21 Å³ per atom.", "Band gap (r²SCAN0): 4.09 eV, indirect, from the zone-boundary point k = (0.5, 0.5, 0.5) to a point near k = (0, 0.2, 0). The least direct gap is 4.21 eV, at a point near k = (0, 0.17, 0). On this structure r²SCAN's gap is 1.50 eV, and its least direct gap is 1.61 eV. Here k is in the reciprocal axes of the conventional cell. r²SCAN0 is meant for wide gaps. In our tests, those that it put under 5 eV were 0.8 eV too wide on average."]}, "run_times": {"this_calculation": ["The learned potential PET-MAD, first guess at the structure, which DFT may not use (36 atoms): 17 s on 4 vCPUs (Intel Xeon).", "r²SCAN single point, 2 runs (36 atoms): 13 s (12 k-points) and 2.1 min (18 k-points, spin-polarised) on 4 vCPUs.", "r²SCAN single point (36 atoms, 96 k-points): 15 s on 16 vCPUs (AMD EPYC).", "r²SCAN relaxation, 2 runs (36 atoms): 14 s (72 k-points, 2 steps) and 20 s (18 k-points, 11 steps) on 16 vCPUs (AMD EPYC).", "r²SCAN0 relaxation (36 atoms, 12 k-points, 8 steps): 2.3 min on 16 vCPUs (AMD EPYC).", "r²SCAN single point with band energies, 2 runs (36 atoms, 18 k-points): 15 s (bands at 49 k-points) and 18 s (bands at 18 k-points) on 16 vCPUs.", "r²SCAN0 single point with band energies (36 atoms, 36 k-points, bands at 3 k-points): 1.8 min on 32 vCPUs (Intel Xeon).", "Together these used 2.1 vCPU-hours."]}}